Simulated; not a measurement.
{"formula": "VW4Mo4", "space_group": "Fmmm", "property": "electric field gradients and quadrupole couplings", "method": {"name": "r²SCAN", "program": "dft", "known_error": "In our tests on 74 crystals, 83 quadrupole couplings of various elements lay typically 10% from the measured ones, and within 25% four times in five, though small ones can be far off."}, "notes": ["The gradients are for atoms at rest. Vzz is the tensor's principal value of largest size. A coupling is the size of eQVzz/h, for the isotope's tabulated quadrupole moment Q (Stone, IAEA, INDC(NDS)-0833, 2021). A site's number counts its element's sites in the structure's order.", "Spin–orbit coupling is left out, which can move the gradients at and beside W. In our tests it moved some heavy elements' by next to nothing, and Bi's in Bi₂Se₃ by over half.", "We haven't compared a gradient at W2 with measurement, so the known error doesn't cover it."], "caution": "Some of these results are doubtful; see the notes after them.", "structure": {"cell": {"a": 4.442, "b": 9.422, "c": 13.316}, "sites": [["V", "4a", 0, 0, 0], ["W", "8h", 0, 0.334, 0], ["W", "8i", 0, 0, 0.3338], ["Mo", "16m", 0, 0.1664, 0.1656]], "relaxed_in": "r²SCAN", "starting_structure": "a calculated one from the Alexandria database"}, "values": {"sites": {"V": {"Vzz_1e21_V_per_m2": 0.7, "asymmetry": 0.33, "Vzz_axis": "along c", "isotope": "51V", "quadrupole_coupling_size_MHz": 0.883, "highest_NQR_line_MHz": 0.187}, "W1": {"Vzz_1e21_V_per_m2": null}, "W2": {"Vzz_1e21_V_per_m2": 1.54, "asymmetry": 0.25}, "Mo": {"Vzz_1e21_V_per_m2": 0.87, "asymmetry": 0.46, "isotope": "95Mo", "quadrupole_coupling_size_MHz": 0.465, "highest_NQR_line_MHz": 0.134}}}, "ground_state": {"method": "r²SCAN", "program": "dft", "energy_above_hull_meV_per_atom": 7, "magnetic_order": "none"}, "notes_on_the_results": {"notes": ["In 10²¹ V/m², Vzz comes out as +0.6 (asymmetry 0.74) at W1. That isn't given as a value, since it changes much with the k-points.", "By Löwdin's projections, V's d orbitals hold 3.87 electrons, and dxy + dx²−y² − (dxz + dyz)/2 − dz² is +0.04, with z along the axis of Vzz. These counts move charge from anions to cations, so they compare only between sites with like neighbours, and to about 0.03 electron. A positive imbalance makes Vzz more positive, but uneven p orbitals, which aren't counted, often outweigh it.", "At W2 and Mo, a coarser mesh of k-points may change the gradient by up to a quarter, or by 0.04 × 10²¹ V/m² where it is small."]}, "run_times": {"this_property": ["r²SCAN single point with electric field gradients, 2 runs (9 atoms): 12 s (1,372 k-points) and 23 s (3,000 k-points) on 16 vCPUs (AMD EPYC).", "r²SCAN single point (9 atoms, 648 k-points): 36 s on 4 vCPUs (AMD EPYC).", "Together these used 12 vCPU-minutes."]}}